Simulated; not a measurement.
{"material": "Ir on AlGaN₂(0001)", "family": "contacts to nitride semiconductors", "design": {"semiconductor": "AlGaN2", "face": "(0001)", "contact": "Ir"}, "name": "Ir on AlGaN₂(0001)", "semiconductor": "AlGaN2", "semiconductor_face": "(0001)", "contact": "Ir", "contact_structure": "fcc", "contact_space_group": "Fm-3m", "spin": "none, so any magnetic order is left out", "terminating_element": null, "segregated_element": null, "method": "Periodic cells of alternating semiconductor and contact, each with two interfaces and its own orientation of the contact, which takes the strain. The learned potential PET-MAD chose each cell's endings and arrangement. Our DFT code then relaxed all but the semiconductor's middle in r²SCAN (PAW, 480 eV). A barrier joins r²SCAN's Fermi level to the bulk's HSE06 band edges through the electrostatic potential in that middle, with spin–orbit coupling in the valence edge. It is the named face's, and the interface energy is the mean of that face's and the opposite one's. The interface energy is against the bulk semiconductor and the strained contact, whose strain energy is the learned potential's, at the chemical potentials given, which are in the middle of any range that is left free, and against the pure element for any added atoms. That with no reservoir has each cell at the potentials that favour it least, of those that the two crystals allow with the difference between the two mixed elements held as given. A relaxation has settled once its forces are under 0.12 eV/Å and the next step promises under 0.03 eV, or once they are under 0.35 eV/Å and two steps have gained under 0.03 eV.", "check_against_measurements": {"summary": "This method failed its comparison with measurements on such contacts. Against published electron barriers of 13 contacts on GaN and AlN, it was 1.16 eV off (root mean square), though studies of n-type and p-type layers differ by more than that among themselves. Within one study, the difference between two contacts was 1.00 eV off, which is worse than the 0.42 eV of predicting none. AlGaN₂, BN, most compounds and interface energies are unchecked. That comparison came before the search was made to favour stoichiometric faces, and a rerun of most of its cases was still worse than predicting none. The calculated gaps of GaN and AlN are 3.15 and 5.61 eV, against a measured 3.43 (Liu et al., MRS Proceedings) and 6.02 (Physical Review B 82, 075208, 2010). So these values are this method's, and aren't known to be a real contact's.", "properties": {}}, "notes": ["across this face the ordered alloy is a stack of pure planes, and each face is tried with only three of its four endings, so which parent compound's layer the contact meets, and a surplus of up to a plane, needn't be a preference", "on this polar face the barrier is rough, as the potential's slope in the semiconductor's middle is followed in a straight line to the face", "every interface is clean and at 0 K; the search lets the outer 3 to 4 Å of each crystal mix, which for a reactive metal can take up most or all of the contact, as that may be only 11 Å thick", "the search is short and can miss the lowest arrangement, and the barriers have no image lowering or band bending", "the k-mesh is shifted to leave out the zone's centre, so states at a band's very edge aren't sampled; a negative barrier means that the Fermi level lies in the band, and its size is rough", "VASP supplied the band edges' small steps from the k-mesh to the true extrema, and the spin–orbit shift", "the two mixed elements' chemical potentials differ as the energies of formation of AlN and GaN do, or as nearly as the contact allows", "in choosing the cells, any more or less N than a stoichiometric face has was priced at whichever end of the semiconductor's range of chemical potentials favours it least", "AlGaN₂ is an ordered crystal, which stands for the alloy with equal parts", "the search could add or remove outer atoms, so the element that meets the contact needn't be the one that usually ends this face"], "electron_barrier_eV": 2.7, "hole_barrier_eV": 1.48, "hse06_band_gap_eV": 4.18, "interface_energy_J_per_m2": 1.41, "interface_energy_with_no_reservoir_J_per_m2": 1.97, "values_are": "means over the cells", "cells_without_a_result": 0, "barrier_standard_error_eV": 0.14, "barrier_standard_error_is": "from the 0.27 eV by which such a contact's cells usually scatter", "chemical_potentials_against_the_elements_eV": {"Al": -2.6, "Ga": -0.65, "N": -0.65, "Ir": 0.0}, "cells": [{"contact_face": "(111)", "contact_strains_percent": [0.2, 0.2], "area_angstrom2": 25.7, "formula": "Al12Ga15Ir23N24", "electron_barrier_eV": 2.52, "hole_barrier_eV": 1.66, "interface_energy_J_per_m2": 1.31, "rough_electron_barrier_at_the_opposite_face_eV": 3.01, "k_mesh": [6, 6, 1], "largest_force_eV_per_angstrom": 0.137, "relaxation_settled": true, "thickest_mixed_layer_angstrom": 0.0, "contact_atoms": 23, "contact_atoms_over_3.6_angstrom_from_the_semiconductors": 13, "structure_from_the_learned_potential": {"lattice_angstrom": [[0.0, 5.448, 0.0], [-4.718, -2.724, 0.0], [-0.753, -1.377, 35.788]], "species": ["Ir", "Ir", "Ir", "Ir", "Ir", "Ir", "Ir", "Ga", "Ga", "Ga", "N", "N", "N", "Al", "Al", "Al", "N", "N", "N", "Ga", "Ga", "Ga", "N", "N", "N", "Al", "Al", "Al", "N", "N", "N", "Ga", "Ga", "Ga", "N", "N", "N", "Al", "Al", "Al", "N", "N", "N", "Ga", "Ga", "Ga", "N", "N", "N", "Al", "Al", "Al", "N", "N", "N", "Ga", "Ga", "Ga", "Ir", "Ir", "Ir", "Ir", "Ir", "Ir", "Ir", "Ir", "Ir", "Ir", "Ir", "Ir", "Ir", "Ir", "Ir", "Ir"], "cartesian_positions_angstrom": [[-0.768, 0.435, -13.948], [-0.816, 3.165, -13.948], [-3.142, -0.88, -13.946], [-3.15, 1.816, -13.919], [-1.583, 1.656, -11.705], [-3.792, 3.251, -11.709], [-4.068, 0.538, -11.705], [-1.575, 4.54, -11.569], [-4.723, -0.911, -9.778], [-3.152, 1.812, -9.772], [0.0, 1.814, -7.896], [-3.146, 1.815, -7.892], [-1.573, 4.538, -7.852], [-0.052, -0.031, -7.317], [-3.094, -0.032, -7.318], [-1.572, 2.782, -7.318], [-3.158, 0.007, -5.422], [0.01, 0.007, -5.421], [-1.574, 2.711, -5.422], [-4.719, -0.908, -4.756], [-1.574, 4.54, -4.78], [-3.146, 1.816, -4.757], [-4.718, -0.908, -2.798], [-1.573, 4.54, -2.798], [-3.145, 1.816, -2.798], [-3.145, 0.0, -2.226], [0.0, 0.0, -2.226], [-1.573, 2.724, -2.226], [-3.145, 0.0, -0.334], [0.0, 0.0, -0.334], [-1.573, 2.724, -0.334], [-4.718, -0.908, 0.334], [-1.573, 4.54, 0.334], [-3.145, 1.816, 0.334], [-4.718, -0.908, 2.3], [-1.573, 4.54, 2.3], [-3.145, 1.816, 2.3], [-3.145, 0.0, 2.872], [0.0, 0.0, 2.872], [-1.573, 2.724, 2.872], [-3.146, 0.002, 4.767], [-0.0, 0.0, 4.767], [-1.574, 2.724, 4.767], [-4.719, -0.907, 5.429], [-1.573, 4.541, 5.429], [-3.146, 1.817, 5.434], [-1.571, 4.541, 7.391], [-4.718, -0.907, 7.392], [-3.145, 1.816, 7.403], [-3.144, -0.006, 7.964], [-0.004, 0.004, 7.965], [-1.568, 2.728, 7.964], [-3.145, -0.011, 9.861], [-1.562, 2.731, 9.861], [-0.011, 0.007, 9.863], [-3.145, 1.818, 10.536], [-1.573, -0.908, 10.586], [-4.717, -0.906, 10.582], [-0.76, 0.447, 12.988], [-0.742, 3.157, 12.988], [-3.118, -0.935, 12.988], [-3.117, 1.798, 13.045], [-1.544, 4.521, 15.193], [-1.536, 1.792, 15.202], [-3.911, 0.432, 15.209], [-3.898, 3.166, 15.203], [-2.327, 3.159, 17.388], [-4.695, 1.804, 17.392], [-2.33, 0.441, 17.391], [-4.687, -0.93, 17.423], [-3.123, 1.805, 19.633], [-0.758, 3.155, 19.637], [-3.108, -0.918, 19.636], [-0.757, 0.436, 19.628]]}, "structure_relaxed_in_r2scan": {"lattice_angstrom": [[0.0, 5.448, 0.0], [-4.718, -2.724, 0.0], [-0.758, -1.391, 35.737]], "species": ["Ir", "Ir", "Ir", "Ir", "Ir", "Ir", "Ir", "Ga", "Ga", "Ga", "N", "N", "N", "Al", "Al", "Al", "N", "N", "N", "Ga", "Ga", "Ga", "N", "N", "N", "Al", "Al", "Al", "N", "N", "N", "Ga", "Ga", "Ga", "N", "N", "N", "Al", "Al", "Al", "N", "N", "N", "Ga", "Ga", "Ga", "N", "N", "N", "Al", "Al", "Al", "N", "N", "N", "Ga", "Ga", "Ga", "Ir", "Ir", "Ir", "Ir", "Ir", "Ir", "Ir", "Ir", "Ir", "Ir", "Ir", "Ir", "Ir", "Ir", "Ir", "Ir"], "cartesian_positions_angstrom": [[-0.784, 0.467, -13.927], [-0.782, 3.187, -13.919], [-3.142, -0.904, -13.918], [-3.144, 1.82, -13.902], [-1.581, 1.852, -11.714], [-3.963, 3.151, -11.715], [-3.897, 0.443, -11.707], [-1.573, 4.543, -11.673], [-4.719, -0.91, -9.759], [-3.146, 1.816, -9.757], [0.0, 1.815, -7.888], [-3.144, 1.818, -7.883], [-1.574, 4.541, -7.852], [-0.054, -0.033, -7.315], [-3.091, -0.03, -7.316], [-1.572, 2.788, -7.315], [-3.156, 0.006, -5.421], [0.011, 0.006, -5.42], [-1.572, 2.713, -5.42], [-4.718, -0.908, -4.756], [-1.572, 4.54, -4.774], [-3.145, 1.816, -4.756], [-4.718, -0.908, -2.798], [-1.573, 4.54, -2.798], [-3.145, 1.816, -2.798], [-3.145, 0.0, -2.226], [0.0, 0.0, -2.226], [-1.573, 2.724, -2.226], [-3.145, 0.0, -0.334], [0.0, 0.0, -0.334], [-1.573, 2.724, -0.334], [-4.718, -0.908, 0.334], [-1.573, 4.54, 0.334], [-3.145, 1.816, 0.334], [-4.718, -0.908, 2.3], [-1.573, 4.54, 2.3], [-3.145, 1.816, 2.3], [-3.145, 0.0, 2.872], [0.0, 0.0, 2.872], [-1.573, 2.724, 2.872], [-3.145, 0.001, 4.768], [0.002, -0.001, 4.767], [-1.574, 2.724, 4.768], [-4.718, -0.908, 5.422], [-1.572, 4.54, 5.422], [-3.146, 1.816, 5.43], [-1.577, 4.539, 7.382], [-4.714, -0.912, 7.382], [-3.145, 1.821, 7.398], [-3.146, -0.005, 7.964], [-0.011, 0.001, 7.966], [-1.561, 2.728, 7.963], [-3.143, -0.013, 9.86], [-1.563, 2.732, 9.858], [-0.011, 0.006, 9.866], [-3.142, 1.816, 10.514], [-1.574, -0.912, 10.6], [-4.717, -0.904, 10.592], [-0.756, 0.442, 12.971], [-0.744, 3.161, 12.976], [-3.115, -0.931, 12.976], [-3.114, 1.797, 13.021], [-1.54, 4.521, 15.157], [-1.535, 1.794, 15.179], [-3.907, 0.433, 15.184], [-3.897, 3.169, 15.182], [-2.326, 3.154, 17.374], [-4.692, 1.801, 17.378], [-2.326, 0.431, 17.377], [-4.688, -0.932, 17.41], [-3.12, 1.785, 19.601], [-0.762, 3.152, 19.603], [-3.116, -0.939, 19.602], [-0.759, 0.428, 19.596]]}}, {"contact_face": "(100)", "contact_strains_percent": [1.2, 0.2], "area_angstrom2": 60.0, "formula": "Al28Ga35Ir56N56", "electron_barrier_eV": 2.97, "hole_barrier_eV": 1.22, "interface_energy_J_per_m2": 1.32, "rough_electron_barrier_at_the_opposite_face_eV": 0.36, "k_mesh": [6, 2, 1], "largest_force_eV_per_angstrom": 0.093, "relaxation_settled": true, "thickest_mixed_layer_angstrom": 0.0, "contact_atoms": 56, "contact_atoms_over_3.6_angstrom_from_the_semiconductors": 40, "structure_from_the_learned_potential": {"lattice_angstrom": [[0.0, 5.448, 0.0], [-11.009, -2.724, 0.0], [-1.809, 1.307, 36.045]], "species": ["Ir", "Ir", "Ir", "Ir", "Ir", "Ir", "Ir", "Ir", "Ir", "Ir", "Ir", "Ir", "Ir", "Ir", "Ir", "Ir", "Ga", "Ga", "Ga", "Ga", "Ga", "Ga", "Ga", "N", "N", "N", "N", "N", "N", "N", "Al", "Al", "Al", "Al", "Al", "Al", "Al", "N", "N", "N", "N", "N", "N", "N", "Ga", "Ga", "Ga", "Ga", "Ga", "Ga", "Ga", "N", "N", "N", "N", "N", "N", "N", "Al", "Al", "Al", "Al", "Al", "Al", "Al", "N", "N", "N", "N", "N", "N", "N", "Ga", "Ga", "Ga", "Ga", "Ga", "Ga", "Ga", "N", "N", "N", "N", "N", "N", "N", "Al", "Al", "Al", "Al", "Al", "Al", "Al", "N", "N", "N", "N", "N", "N", "N", "Ga", "Ga", "Ga", "Ga", "Ga", "Ga", "Ga", "N", "N", "N", "N", "N", "N", "N", "Al", "Al", "Al", "Al", "Al", "Al", "Al", "N", "N", "N", "N", "N", "N", "N", "Ga", "Ga", "Ga", "Ga", "Ga", "Ga", "Ga", "Ir", "Ir", "Ir", "Ir", "Ir", "Ir", "Ir", "Ir", "Ir", "Ir", "Ir", "Ir", "Ir", "Ir", "Ir", "Ir", "Ir", "Ir", "Ir", "Ir", "Ir", "Ir", "Ir", "Ir", "Ir", "Ir", "Ir", "Ir", "Ir", "Ir", "Ir", "Ir", "Ir", "Ir", "Ir", "Ir", "Ir", "Ir", "Ir", "Ir"], "cartesian_positions_angstrom": [[-1.787, 4.524, -13.536], [-4.502, -0.925, -13.536], [-10.036, 1.8, -13.515], [-7.263, -0.924, -13.517], [-9.994, -0.922, -13.491], [-7.306, 1.802, -13.489], [-1.765, 1.801, -13.491], [-4.526, 1.801, -13.49], [-5.89, 0.422, -11.644], [-0.399, 0.423, -11.642], [-0.396, 3.178, -11.635], [-5.894, 3.178, -11.634], [-3.143, 3.189, -11.596], [-3.145, 0.415, -11.596], [-8.654, 3.164, -11.557], [-8.644, 0.439, -11.551], [-1.696, 4.527, -9.919], [-4.596, -0.92, -9.919], [-7.473, -0.937, -9.869], [-9.828, 1.791, -9.871], [-6.767, 1.786, -9.838], [-10.539, -0.935, -9.835], [-3.143, 1.799, -9.686], [-1.589, 4.536, -7.946], [-4.7, -0.912, -7.946], [-6.353, 1.811, -7.922], [-10.945, -0.912, -7.92], [-9.489, 1.814, -7.927], [-7.809, -0.911, -7.926], [-3.144, 1.81, -7.83], [-1.529, 2.732, -7.313], [-4.761, 2.732, -7.314], [-9.393, 0.009, -7.309], [-7.905, 2.732, -7.309], [-0.021, 0.001, -7.305], [-6.268, 0.002, -7.304], [-3.145, -0.029, -7.282], [-9.423, 0.004, -5.44], [-6.282, 0.003, -5.437], [-7.879, 2.728, -5.44], [-3.147, -0.008, -5.424], [-4.732, 2.724, -5.445], [-0.011, 0.003, -5.437], [-1.561, 2.725, -5.445], [-11.0, -0.906, -4.748], [-7.858, -0.906, -4.746], [-9.444, 1.818, -4.746], [-4.72, -0.911, -4.74], [-6.301, 1.818, -4.748], [-1.572, 4.537, -4.739], [-3.146, 1.819, -4.756], [-11.009, -0.908, -2.798], [-7.864, -0.908, -2.798], [-9.436, 1.816, -2.798], [-4.718, -0.908, -2.798], [-6.291, 1.816, -2.798], [-1.573, 4.54, -2.798], [-3.145, 1.816, -2.798], [-9.436, 0.0, -2.226], [-6.291, 0.0, -2.226], [-7.864, 2.724, -2.226], [-3.145, 0.0, -2.226], [-4.718, 2.724, -2.226], [0.0, 0.0, -2.226], [-1.573, 2.724, -2.226], [-9.436, 0.0, -0.334], [-6.291, 0.0, -0.334], [-7.864, 2.724, -0.334], [-3.145, 0.0, -0.334], [-4.718, 2.724, -0.334], [0.0, 0.0, -0.334], [-1.573, 2.724, -0.334], [-11.009, -0.908, 0.334], [-7.864, -0.908, 0.334], [-9.436, 1.816, 0.334], [-4.718, -0.908, 0.334], [-6.291, 1.816, 0.334], [-1.573, 4.54, 0.334], [-3.145, 1.816, 0.334], [-11.009, -0.908, 2.3], [-7.864, -0.908, 2.3], [-9.436, 1.816, 2.3], [-4.718, -0.908, 2.3], [-6.291, 1.816, 2.3], [-1.573, 4.54, 2.3], [-3.145, 1.816, 2.3], [-9.436, 0.0, 2.872], [-6.291, 0.0, 2.872], [-7.864, 2.724, 2.872], [-3.145, 0.0, 2.872], [-4.718, 2.724, 2.872], [0.0, 0.0, 2.872], [-1.573, 2.724, 2.872], [-9.437, 0.001, 4.765], [-6.292, 0.001, 4.765], [-7.864, 2.725, 4.763], [-3.147, 0.001, 4.765], [-4.719, 2.726, 4.763], [-0.001, 0.001, 4.764], [-1.574, 2.725, 4.764], [-11.01, -0.907, 5.432], [-7.865, -0.908, 5.432], [-9.437, 1.818, 5.431], [-4.719, -0.907, 5.433], [-6.292, 1.818, 5.43], [-1.573, 4.541, 5.432], [-3.147, 1.818, 5.431], [-6.291, 1.82, 7.389], [-9.436, 1.818, 7.391], [-3.146, 1.818, 7.391], [-1.573, 4.541, 7.393], [-0.0, 1.817, 7.394], [-4.718, -0.909, 7.394], [-7.863, -0.908, 7.394], [-6.291, 0.006, 7.963], [-9.436, 0.004, 7.966], [-3.146, 0.004, 7.966], [-1.574, 2.724, 7.969], [-11.008, 2.724, 7.969], [-4.719, 2.722, 7.97], [-7.863, 2.722, 7.97], [-6.294, 0.014, 9.85], [-9.432, 0.008, 9.856], [-3.153, 0.006, 9.857], [-1.57, 2.724, 9.862], [-0.006, -0.002, 9.863], [-4.717, 2.718, 9.866], [-7.866, 2.718, 9.867], [-4.723, -0.901, 10.542], [-7.862, -0.901, 10.541], [-11.009, -0.906, 10.559], [-1.574, 4.541, 10.568], [-3.152, 1.812, 10.598], [-9.431, 1.811, 10.605], [-6.292, 1.811, 10.622], [-7.694, 1.73, 12.981], [-4.962, 1.73, 12.984], [-10.434, 1.735, 13.008], [-2.218, 1.735, 13.015], [-2.179, 4.463, 13.041], [-10.472, -0.985, 13.042], [-4.942, -0.985, 13.058], [-7.708, -0.985, 13.06], [-6.328, 0.395, 14.833], [-9.086, 0.39, 14.836], [-3.571, 0.387, 14.838], [-6.328, 3.086, 14.837], [-3.578, 3.09, 14.84], [-9.078, 3.089, 14.838], [-0.827, 3.1, 14.84], [-0.818, 0.374, 14.84], [-7.705, 1.742, 16.785], [-10.456, 1.741, 16.782], [-2.2, 4.466, 16.766], [-4.953, -0.98, 16.754], [-7.704, -0.98, 16.75], [-10.456, -0.982, 16.766], [-2.201, 1.741, 16.777], [-4.954, 1.741, 16.786], [-9.086, 3.106, 18.697], [-0.826, 0.38, 18.695], [-3.574, 0.379, 18.692], [-6.334, 0.379, 18.692], [-9.08, 0.379, 18.694], [-0.821, 3.104, 18.697], [-3.573, 3.105, 18.698], [-6.335, 3.106, 18.699], [-10.458, -0.98, 20.625], [-2.195, 1.749, 20.618], [-4.953, 1.751, 20.608], [-7.711, 1.75, 20.62], [-10.458, 1.744, 20.626], [-2.196, 4.463, 20.617], [-4.953, -0.988, 20.605], [-7.71, -0.985, 20.617]]}, "structure_relaxed_in_r2scan": {"lattice_angstrom": [[0.0, 5.448, 0.0], [-11.009, -2.724, 0.0], [-1.806, 1.298, 36.006]], "species": ["Ir", "Ir", "Ir", "Ir", "Ir", "Ir", "Ir", "Ir", "Ir", "Ir", "Ir", "Ir", "Ir", "Ir", "Ir", "Ir", "Ga", "Ga", "Ga", "Ga", "Ga", "Ga", "Ga", "N", "N", "N", "N", "N", "N", "N", "Al", "Al", "Al", "Al", "Al", "Al", "Al", "N", "N", "N", "N", "N", "N", "N", "Ga", "Ga", "Ga", "Ga", "Ga", "Ga", "Ga", "N", "N", "N", "N", "N", "N", "N", "Al", "Al", "Al", "Al", "Al", "Al", "Al", "N", "N", "N", "N", "N", "N", "N", "Ga", "Ga", "Ga", "Ga", "Ga", "Ga", "Ga", "N", "N", "N", "N", "N", "N", "N", "Al", "Al", "Al", "Al", "Al", "Al", "Al", "N", "N", "N", "N", "N", "N", "N", "Ga", "Ga", "Ga", "Ga", "Ga", "Ga", "Ga", "N", "N", "N", "N", "N", "N", "N", "Al", "Al", "Al", "Al", "Al", "Al", "Al", "N", "N", "N", "N", "N", "N", "N", "Ga", "Ga", "Ga", "Ga", "Ga", "Ga", "Ga", "Ir", "Ir", "Ir", "Ir", "Ir", "Ir", "Ir", "Ir", "Ir", "Ir", "Ir", "Ir", "Ir", "Ir", "Ir", "Ir", "Ir", "Ir", "Ir", "Ir", "Ir", "Ir", "Ir", "Ir", "Ir", "Ir", "Ir", "Ir", "Ir", "Ir", "Ir", "Ir", "Ir", "Ir", "Ir", "Ir", "Ir", "Ir", "Ir", "Ir"], "cartesian_positions_angstrom": [[-1.78, 4.516, -13.516], [-4.514, -0.932, -13.517], [-10.03, 1.792, -13.502], [-7.269, -0.932, -13.503], [-10.0, -0.932, -13.484], [-7.299, 1.793, -13.484], [-1.764, 1.793, -13.486], [-4.53, 1.792, -13.487], [-5.891, 0.413, -11.603], [-0.4, 0.413, -11.606], [-0.4, 3.172, -11.605], [-5.892, 3.171, -11.605], [-3.146, 3.182, -11.582], [-3.146, 0.404, -11.577], [-8.652, 3.154, -11.542], [-8.648, 0.429, -11.539], [-1.695, 4.523, -9.916], [-4.597, -0.927, -9.916], [-7.482, -0.937, -9.87], [-9.816, 1.79, -9.87], [-6.751, 1.791, -9.827], [-10.546, -0.935, -9.829], [-3.144, 1.796, -9.683], [-1.589, 4.541, -7.928], [-4.702, -0.908, -7.928], [-6.354, 1.816, -7.902], [-10.945, -0.908, -7.903], [-9.488, 1.817, -7.909], [-7.811, -0.907, -7.909], [-3.145, 1.812, -7.814], [-1.53, 2.736, -7.321], [-4.76, 2.736, -7.32], [-9.393, 0.013, -7.31], [-7.906, 2.737, -7.31], [-0.02, 0.004, -7.309], [-6.27, 0.004, -7.309], [-3.145, -0.028, -7.289], [-9.421, 0.004, -5.43], [-6.28, 0.002, -5.428], [-7.879, 2.728, -5.43], [-3.145, -0.008, -5.416], [-4.731, 2.723, -5.438], [-0.01, 0.002, -5.428], [-1.56, 2.723, -5.438], [-10.999, -0.906, -4.75], [-7.856, -0.906, -4.747], [-9.444, 1.818, -4.747], [-4.719, -0.912, -4.742], [-6.3, 1.818, -4.75], [-1.572, 4.536, -4.742], [-3.145, 1.818, -4.759], [-11.009, -0.908, -2.798], [-7.864, -0.908, -2.798], [-9.436, 1.816, -2.798], [-4.718, -0.908, -2.798], [-6.291, 1.816, -2.798], [-1.573, 4.54, -2.798], [-3.145, 1.816, -2.798], [-9.436, 0.0, -2.226], [-6.291, 0.0, -2.226], [-7.864, 2.724, -2.226], [-3.145, 0.0, -2.226], [-4.718, 2.724, -2.226], [0.0, 0.0, -2.226], [-1.573, 2.724, -2.226], [-9.436, 0.0, -0.334], [-6.291, 0.0, -0.334], [-7.864, 2.724, -0.334], [-3.145, 0.0, -0.334], [-4.718, 2.724, -0.334], [0.0, 0.0, -0.334], [-1.573, 2.724, -0.334], [-11.009, -0.908, 0.334], [-7.864, -0.908, 0.334], [-9.436, 1.816, 0.334], [-4.718, -0.908, 0.334], [-6.291, 1.816, 0.334], [-1.573, 4.54, 0.334], [-3.145, 1.816, 0.334], [-11.009, -0.908, 2.3], [-7.864, -0.908, 2.3], [-9.436, 1.816, 2.3], [-4.718, -0.908, 2.3], [-6.291, 1.816, 2.3], [-1.573, 4.54, 2.3], [-3.145, 1.816, 2.3], [-9.436, 0.0, 2.872], [-6.291, 0.0, 2.872], [-7.864, 2.724, 2.872], [-3.145, 0.0, 2.872], [-4.718, 2.724, 2.872], [0.0, 0.0, 2.872], [-1.573, 2.724, 2.872], [-9.436, 0.003, 4.757], [-6.292, 0.003, 4.758], [-7.864, 2.727, 4.755], [-3.146, 0.003, 4.757], [-4.719, 2.727, 4.755], [-0.0, 0.003, 4.756], [-1.573, 2.727, 4.756], [-11.009, -0.905, 5.432], [-7.864, -0.906, 5.434], [-9.436, 1.821, 5.433], [-4.719, -0.906, 5.434], [-6.291, 1.821, 5.433], [-1.573, 4.544, 5.432], [-3.147, 1.82, 5.432], [-6.292, 1.825, 7.385], [-9.436, 1.824, 7.384], [-3.147, 1.825, 7.384], [-1.574, 4.547, 7.384], [-0.001, 1.823, 7.384], [-4.72, -0.904, 7.386], [-7.864, -0.904, 7.387], [-6.292, 0.011, 7.969], [-9.437, 0.009, 7.969], [-3.147, 0.009, 7.968], [-1.574, 2.731, 7.972], [-11.009, 2.73, 7.972], [-4.72, 2.727, 7.979], [-7.864, 2.727, 7.98], [-6.293, 0.022, 9.848], [-9.43, 0.02, 9.85], [-3.154, 0.019, 9.849], [-1.566, 2.738, 9.858], [-0.009, 0.012, 9.859], [-4.716, 2.731, 9.873], [-7.867, 2.73, 9.875], [-4.722, -0.89, 10.542], [-7.862, -0.889, 10.542], [-11.003, -0.895, 10.556], [-1.581, 4.553, 10.56], [-3.14, 1.819, 10.589], [-9.444, 1.819, 10.596], [-6.291, 1.813, 10.615], [-7.697, 1.72, 12.996], [-4.965, 1.718, 12.997], [-10.438, 1.725, 13.013], [-2.218, 1.723, 13.017], [-2.186, 4.452, 13.034], [-10.467, -0.996, 13.038], [-4.946, -0.993, 13.049], [-7.706, -0.993, 13.052], [-6.328, 0.384, 14.835], [-9.084, 0.378, 14.835], [-3.574, 0.378, 14.835], [-6.327, 3.076, 14.835], [-3.576, 3.08, 14.834], [-9.08, 3.078, 14.835], [-0.825, 3.089, 14.834], [-0.821, 0.364, 14.833], [-7.704, 1.729, 16.786], [-10.456, 1.728, 16.783], [-2.2, 4.451, 16.775], [-4.954, -0.994, 16.77], [-7.703, -0.995, 16.767], [-10.455, -0.995, 16.775], [-2.2, 1.728, 16.782], [-4.951, 1.727, 16.788], [-9.08, 3.09, 18.692], [-0.823, 0.365, 18.69], [-3.571, 0.366, 18.691], [-6.333, 0.366, 18.691], [-9.081, 0.367, 18.689], [-0.823, 3.089, 18.691], [-3.572, 3.09, 18.693], [-6.33, 3.09, 18.693], [-10.456, -0.996, 20.611], [-2.195, 1.732, 20.612], [-4.951, 1.735, 20.606], [-7.707, 1.733, 20.611], [-10.456, 1.728, 20.611], [-2.196, 4.448, 20.611], [-4.951, -1.003, 20.604], [-7.707, -0.999, 20.608]]}}, {"contact_face": "(111)", "contact_strains_percent": [2.0, 2.0], "area_angstrom2": 60.0, "formula": "Al28Ga34Ir54N56", "electron_barrier_eV": 2.66, "hole_barrier_eV": 1.53, "interface_energy_J_per_m2": 1.5, "rough_electron_barrier_at_the_opposite_face_eV": 1.3, "k_mesh": [4, 4, 1], "largest_force_eV_per_angstrom": 0.084, "relaxation_settled": true, "thickest_mixed_layer_angstrom": 0.0, "contact_atoms": 54, "contact_atoms_over_3.6_angstrom_from_the_semiconductors": 37, "structure_from_the_learned_potential": {"lattice_angstrom": [[-1.573, 8.172, 0.0], [-6.291, -5.448, 0.0], [1.0, -3.047, 35.724]], "species": ["Ir", "Ir", "Ir", "Ir", "Ir", "Ir", "Ir", "Ir", "Ir", "Ir", "Ir", "Ir", "Ir", "Ir", "Ir", "Ir", "Ir", "Ir", "Ga", "Ga", "Ga", "Ga", "Ga", "Ga", "N", "N", "N", "N", "N", "N", "N", "Al", "Al", "Al", "Al", "Al", "Al", "Al", "N", "N", "N", "N", "N", "N", "N", "Ga", "Ga", "Ga", "Ga", "Ga", "Ga", "Ga", "N", "N", "N", "N", "N", "N", "N", "Al", "Al", "Al", "Al", "Al", "Al", "Al", "N", "N", "N", "N", "N", "N", "N", "Ga", "Ga", "Ga", "Ga", "Ga", "Ga", "Ga", "N", "N", "N", "N", "N", "N", "N", "Al", "Al", "Al", "Al", "Al", "Al", "Al", "N", "N", "N", "N", "N", "N", "N", "Ga", "Ga", "Ga", "Ga", "Ga", "Ga", "Ga", "N", "N", "N", "N", "N", "N", "N", "Al", "Al", "Al", "Al", "Al", "Al", "Al", "N", "N", "N", "N", "N", "N", "N", "Ga", "Ga", "Ga", "Ga", "Ga", "Ga", "Ga", "Ir", "Ir", "Ir", "Ir", "Ir", "Ir", "Ir", "Ir", "Ir", "Ir", "Ir", "Ir", "Ir", "Ir", "Ir", "Ir", "Ir", "Ir", "Ir", "Ir", "Ir", "Ir", "Ir", "Ir", "Ir", "Ir", "Ir", "Ir", "Ir", "Ir", "Ir", "Ir", "Ir", "Ir", "Ir", "Ir"], "cartesian_positions_angstrom": [[-2.609, 0.33, -13.987], [-1.563, 7.537, -13.989], [-3.709, 5.751, -13.987], [-4.762, -1.468, -13.97], [-1.071, 4.788, -13.968], [-0.473, 2.131, -13.97], [-3.147, 3.004, -13.953], [-5.756, 3.95, -13.955], [-5.268, 1.221, -13.951], [-1.576, -0.908, -11.86], [-4.142, 0.078, -11.782], [-2.721, 4.549, -11.783], [-5.73, -4.629, -11.784], [-2.018, 1.782, -11.78], [-3.688, -2.636, -11.78], [-6.888, 0.852, -11.777], [-6.295, -1.817, -11.595], [-4.722, 2.724, -11.576], [-1.36, 4.822, -9.826], [-0.358, 1.86, -9.827], [-4.583, -1.242, -9.826], [-3.369, 1.537, -9.806], [-4.37, 4.484, -9.806], [-6.421, 2.144, -9.805], [-4.703, -0.951, -7.923], [-6.333, -3.624, -7.924], [-1.542, 4.572, -7.922], [-3.178, 1.786, -7.908], [-4.675, 4.525, -7.908], [-6.298, 1.858, -7.908], [-1.572, -0.909, -7.843], [-0.072, -0.017, -7.307], [-3.094, -0.056, -7.307], [-3.122, 5.519, -7.307], [-6.259, 0.015, -7.318], [-1.601, 2.741, -7.318], [-4.718, -2.76, -7.319], [-4.717, 2.723, -7.287], [-4.719, -2.733, -5.448], [-6.284, 0.006, -5.447], [-3.161, 0.003, -5.421], [-4.719, 2.725, -5.426], [0.008, 0.012, -5.421], [-1.582, 2.729, -5.447], [-3.141, 5.436, -5.421], [-6.295, -3.63, -4.751], [-1.571, 4.544, -4.751], [-4.718, -0.911, -4.752], [-6.296, 1.822, -4.748], [-1.574, -0.907, -4.767], [-3.149, 1.811, -4.748], [-4.712, 4.542, -4.748], [-6.291, -3.632, -2.798], [-1.573, 4.54, -2.798], [-4.718, -0.908, -2.798], [-6.291, 1.816, -2.798], [-1.573, -0.908, -2.798], [-3.145, 1.816, -2.798], [-4.718, 4.54, -2.798], [-4.718, -2.724, -2.226], [-6.291, 0.0, -2.226], [-3.145, 0.0, -2.226], [-4.718, 2.724, -2.226], [0.0, 0.0, -2.226], [-1.573, 2.724, -2.226], [-3.145, 5.448, -2.226], [-4.718, -2.724, -0.334], [-6.291, 0.0, -0.334], [-3.145, 0.0, -0.334], [-4.718, 2.724, -0.334], [0.0, 0.0, -0.334], [-1.573, 2.724, -0.334], [-3.145, 5.448, -0.334], [-6.291, -3.632, 0.334], [-1.573, 4.54, 0.334], [-4.718, -0.908, 0.334], [-6.291, 1.816, 0.334], [-1.573, -0.908, 0.334], [-3.145, 1.816, 0.334], [-4.718, 4.54, 0.334], [-6.291, -3.632, 2.3], [-1.573, 4.54, 2.3], [-4.718, -0.908, 2.3], [-6.291, 1.816, 2.3], [-1.573, -0.908, 2.3], [-3.145, 1.816, 2.3], [-4.718, 4.54, 2.3], [-4.718, -2.724, 2.872], [-6.291, 0.0, 2.872], [-3.145, 0.0, 2.872], [-4.718, 2.724, 2.872], [0.0, 0.0, 2.872], [-1.573, 2.724, 2.872], [-3.145, 5.448, 2.872], [-4.721, -2.724, 4.765], [-6.292, 0.001, 4.767], [-3.147, 0.001, 4.766], [-4.719, 2.725, 4.767], [-0.001, 0.003, 4.766], [-1.573, 2.724, 4.765], [-3.146, 5.449, 4.764], [-6.292, -3.63, 5.435], [-1.574, 4.54, 5.43], [-4.719, -0.909, 5.43], [-6.293, 1.818, 5.43], [-1.572, -0.907, 5.428], [-3.145, 1.818, 5.431], [-4.72, 4.543, 5.429], [-1.57, -0.908, 7.39], [-4.72, 4.544, 7.39], [-1.575, 4.538, 7.392], [-4.717, -0.911, 7.395], [-3.142, 1.82, 7.396], [-6.295, 1.818, 7.395], [-6.291, -3.631, 7.403], [-4.719, 2.728, 7.956], [-6.293, -0.002, 7.957], [-3.142, 0.0, 7.957], [-3.146, 5.45, 7.963], [-0.006, 0.002, 7.97], [-4.717, -2.727, 7.973], [-1.57, 2.728, 7.974], [-4.72, 2.731, 9.845], [-6.296, -0.004, 9.847], [-3.141, -0.001, 9.847], [-3.147, 5.451, 9.854], [-0.012, 0.003, 9.877], [-4.715, -2.731, 9.88], [-1.569, 2.732, 9.884], [-6.293, 1.808, 10.54], [-4.707, -0.901, 10.548], [-3.157, 1.822, 10.547], [-1.577, 4.554, 10.579], [-4.708, 4.538, 10.58], [-1.583, -0.915, 10.581], [-6.291, -3.632, 10.6], [-1.102, 3.026, 12.976], [-4.766, -3.367, 12.978], [-0.597, 0.268, 12.976], [-2.66, -1.517, 12.982], [-1.62, 5.704, 12.987], [-3.756, 3.921, 12.989], [-5.261, -0.622, 13.019], [-3.216, 1.226, 13.021], [-5.838, 2.068, 13.023], [-6.341, -3.653, 15.154], [-3.2, 5.422, 15.152], [-6.885, -0.937, 15.164], [-2.13, -0.028, 15.156], [-5.299, 3.624, 15.168], [-2.674, 2.688, 15.172], [-4.263, -1.827, 15.163], [-7.377, 1.8, 15.175], [-4.772, 0.89, 15.191], [-4.776, 5.15, 17.339], [-2.666, 6.927, 17.34], [-6.862, 3.321, 17.358], [-4.249, 2.409, 17.338], [-2.17, 4.21, 17.356], [-6.347, 0.576, 17.339], [-3.708, -0.323, 17.325], [-1.62, 1.473, 17.337], [-5.832, -2.131, 17.337], [-3.731, 3.924, 19.562], [-1.612, 5.738, 19.562], [-5.798, 2.108, 19.563], [-3.193, 1.186, 19.571], [-1.108, 2.992, 19.56], [-5.302, -0.618, 19.572], [-2.684, -1.539, 19.573], [-0.585, 0.264, 19.563], [-4.788, -3.334, 19.563]]}, "structure_relaxed_in_r2scan": {"lattice_angstrom": [[-1.573, 8.172, 0.0], [-6.291, -5.448, 0.0], [1.007, -2.997, 35.715]], "species": ["Ir", "Ir", "Ir", "Ir", "Ir", "Ir", "Ir", "Ir", "Ir", "Ir", "Ir", "Ir", "Ir", "Ir", "Ir", "Ir", "Ir", "Ir", "Ga", "Ga", "Ga", "Ga", "Ga", "Ga", "N", "N", "N", "N", "N", "N", "N", "Al", "Al", "Al", "Al", "Al", "Al", "Al", "N", "N", "N", "N", "N", "N", "N", "Ga", "Ga", "Ga", "Ga", "Ga", "Ga", "Ga", "N", "N", "N", "N", "N", "N", "N", "Al", "Al", "Al", "Al", "Al", "Al", "Al", "N", "N", "N", "N", "N", "N", "N", "Ga", "Ga", "Ga", "Ga", "Ga", "Ga", "Ga", "N", "N", "N", "N", "N", "N", "N", "Al", "Al", "Al", "Al", "Al", "Al", "Al", "N", "N", "N", "N", "N", "N", "N", "Ga", "Ga", "Ga", "Ga", "Ga", "Ga", "Ga", "N", "N", "N", "N", "N", "N", "N", "Al", "Al", "Al", "Al", "Al", "Al", "Al", "N", "N", "N", "N", "N", "N", "N", "Ga", "Ga", "Ga", "Ga", "Ga", "Ga", "Ga", "Ir", "Ir", "Ir", "Ir", "Ir", "Ir", "Ir", "Ir", "Ir", "Ir", "Ir", "Ir", "Ir", "Ir", "Ir", "Ir", "Ir", "Ir", "Ir", "Ir", "Ir", "Ir", "Ir", "Ir", "Ir", "Ir", "Ir", "Ir", "Ir", "Ir", "Ir", "Ir", "Ir", "Ir", "Ir", "Ir"], "cartesian_positions_angstrom": [[-2.601, 0.286, -13.982], [-1.581, 7.528, -13.988], [-3.699, 5.725, -13.983], [-4.768, -1.501, -13.961], [-1.063, 4.771, -13.959], [-0.487, 2.098, -13.962], [-3.162, 2.978, -13.946], [-5.766, 3.915, -13.959], [-5.278, 1.182, -13.954], [-1.571, -0.909, -11.845], [-4.135, 0.082, -11.777], [-2.711, 4.567, -11.773], [-5.734, -4.618, -11.771], [-2.018, 1.784, -11.771], [-3.677, -2.64, -11.777], [-6.871, 0.863, -11.771], [-6.293, -1.816, -11.608], [-4.717, 2.731, -11.587], [-1.346, 4.826, -9.82], [-0.346, 1.873, -9.815], [-4.591, -1.231, -9.824], [-3.369, 1.547, -9.801], [-4.371, 4.483, -9.801], [-6.418, 2.153, -9.799], [-4.708, -0.948, -7.912], [-6.333, -3.617, -7.907], [-1.54, 4.573, -7.911], [-3.181, 1.787, -7.896], [-4.673, 4.527, -7.896], [-6.3, 1.865, -7.895], [-1.572, -0.905, -7.826], [-0.07, -0.011, -7.309], [-3.099, -0.052, -7.311], [-3.121, 5.518, -7.311], [-6.262, 0.019, -7.32], [-1.602, 2.744, -7.32], [-4.718, -2.754, -7.32], [-4.718, 2.726, -7.289], [-4.717, -2.734, -5.44], [-6.282, 0.007, -5.44], [-3.159, 0.002, -5.415], [-4.718, 2.725, -5.419], [0.007, 0.012, -5.414], [-1.583, 2.73, -5.44], [-3.14, 5.437, -5.415], [-6.295, -3.629, -4.754], [-1.569, 4.544, -4.754], [-4.717, -0.912, -4.754], [-6.294, 1.823, -4.75], [-1.573, -0.907, -4.767], [-3.149, 1.811, -4.75], [-4.712, 4.541, -4.75], [-6.291, -3.632, -2.798], [-1.573, 4.54, -2.798], [-4.718, -0.908, -2.798], [-6.291, 1.816, -2.798], [-1.573, -0.908, -2.798], [-3.145, 1.816, -2.798], [-4.718, 4.54, -2.798], [-4.718, -2.724, -2.226], [-6.291, 0.0, -2.226], [-3.145, 0.0, -2.226], [-4.718, 2.724, -2.226], [0.0, 0.0, -2.226], [-1.573, 2.724, -2.226], [-3.145, 5.448, -2.226], [-4.718, -2.724, -0.334], [-6.291, 0.0, -0.334], [-3.145, 0.0, -0.334], [-4.718, 2.724, -0.334], [0.0, 0.0, -0.334], [-1.573, 2.724, -0.334], [-3.145, 5.448, -0.334], [-6.291, -3.632, 0.334], [-1.573, 4.54, 0.334], [-4.718, -0.908, 0.334], [-6.291, 1.816, 0.334], [-1.573, -0.908, 0.334], [-3.145, 1.816, 0.334], [-4.718, 4.54, 0.334], [-6.291, -3.632, 2.3], [-1.573, 4.54, 2.3], [-4.718, -0.908, 2.3], [-6.291, 1.816, 2.3], [-1.573, -0.908, 2.3], [-3.145, 1.816, 2.3], [-4.718, 4.54, 2.3], [-4.718, -2.724, 2.872], [-6.291, 0.0, 2.872], [-3.145, 0.0, 2.872], [-4.718, 2.724, 2.872], [0.0, 0.0, 2.872], [-1.573, 2.724, 2.872], [-3.145, 5.448, 2.872], [-4.721, -2.728, 4.76], [-6.291, -0.002, 4.762], [-3.146, -0.003, 4.762], [-4.718, 2.722, 4.762], [-0.0, 0.001, 4.76], [-1.571, 2.721, 4.76], [-3.145, 5.446, 4.759], [-6.291, -3.634, 5.437], [-1.574, 4.535, 5.428], [-4.719, -0.913, 5.429], [-6.294, 1.816, 5.428], [-1.571, -0.91, 5.427], [-3.142, 1.815, 5.429], [-4.72, 4.54, 5.427], [-1.57, -0.914, 7.381], [-4.72, 4.539, 7.381], [-1.575, 4.532, 7.384], [-4.719, -0.92, 7.387], [-3.139, 1.813, 7.387], [-6.297, 1.815, 7.386], [-6.292, -3.637, 7.401], [-4.718, 2.722, 7.952], [-6.293, -0.006, 7.955], [-3.143, -0.009, 7.955], [-3.146, 5.443, 7.963], [-0.009, -0.005, 7.979], [-4.716, -2.736, 7.98], [-1.569, 2.725, 7.982], [-4.715, 2.721, 9.828], [-6.293, -0.008, 9.834], [-3.142, -0.016, 9.835], [-3.145, 5.44, 9.848], [-0.015, -0.01, 9.886], [-4.71, -2.744, 9.889], [-1.568, 2.728, 9.892], [-6.28, 1.8, 10.54], [-4.712, -0.906, 10.547], [-3.162, 1.804, 10.542], [-1.57, 4.561, 10.592], [-4.695, 4.516, 10.59], [-1.595, -0.931, 10.591], [-6.292, -3.642, 10.61], [-1.092, 3.003, 12.984], [-4.785, -3.382, 12.98], [-0.609, 0.274, 12.977], [-2.66, -1.528, 12.983], [-1.617, 5.684, 12.986], [-3.77, 3.904, 12.988], [-5.267, -0.638, 13.015], [-3.226, 1.219, 13.006], [-5.854, 2.054, 13.015], [-6.342, -3.66, 15.147], [-3.203, 5.42, 15.149], [-6.891, -0.925, 15.156], [-2.154, -0.024, 15.15], [-5.302, 3.616, 15.165], [-2.682, 2.701, 15.165], [-4.249, -1.834, 15.156], [-7.402, 1.786, 15.17], [-4.768, 0.898, 15.186], [-4.779, 5.151, 17.356], [-2.669, 6.942, 17.357], [-6.868, 3.324, 17.368], [-4.251, 2.419, 17.352], [-2.167, 4.222, 17.364], [-6.353, 0.587, 17.351], [-3.714, -0.322, 17.342], [-1.621, 1.486, 17.349], [-5.825, -2.128, 17.348], [-3.731, 3.94, 19.558], [-1.614, 5.752, 19.553], [-5.802, 2.125, 19.561], [-3.186, 1.209, 19.568], [-1.104, 3.016, 19.553], [-5.298, -0.6, 19.565], [-2.671, -1.525, 19.573], [-0.584, 0.287, 19.563], [-4.787, -3.325, 19.562]]}}, {"contact_face": "(111)", "contact_strains_percent": [2.0, 2.0], "area_angstrom2": 60.0, "formula": "Al28Ga34Ir54N56", "electron_barrier_eV": 2.65, "hole_barrier_eV": 1.53, "interface_energy_J_per_m2": 1.5, "rough_electron_barrier_at_the_opposite_face_eV": 1.3, "k_mesh": [4, 4, 1], "largest_force_eV_per_angstrom": 0.081, "relaxation_settled": true, "thickest_mixed_layer_angstrom": 0.0, "contact_atoms": 54, "contact_atoms_over_3.6_angstrom_from_the_semiconductors": 37, "structure_from_the_learned_potential": {"lattice_angstrom": [[-1.573, 8.172, 0.0], [-6.291, -5.448, 0.0], [0.489, -1.534, 35.731]], "species": ["Ir", "Ir", "Ir", "Ir", "Ir", "Ir", "Ir", "Ir", "Ir", "Ir", "Ir", "Ir", "Ir", "Ir", "Ir", "Ir", "Ir", "Ir", "Ga", "Ga", "Ga", "Ga", "Ga", "Ga", "N", "N", "N", "N", "N", "N", "N", "Al", "Al", "Al", "Al", "Al", "Al", "Al", "N", "N", "N", "N", "N", "N", "N", "Ga", "Ga", "Ga", "Ga", "Ga", "Ga", "Ga", "N", "N", "N", "N", "N", "N", "N", "Al", "Al", "Al", "Al", "Al", "Al", "Al", "N", "N", "N", "N", "N", "N", "N", "Ga", "Ga", "Ga", "Ga", "Ga", "Ga", "Ga", "N", "N", "N", "N", "N", "N", "N", "Al", "Al", "Al", "Al", "Al", "Al", "Al", "N", "N", "N", "N", "N", "N", "N", "Ga", "Ga", "Ga", "Ga", "Ga", "Ga", "Ga", "N", "N", "N", "N", "N", "N", "N", "Al", "Al", "Al", "Al", "Al", "Al", "Al", "N", "N", "N", "N", "N", "N", "N", "Ga", "Ga", "Ga", "Ga", "Ga", "Ga", "Ga", "Ir", "Ir", "Ir", "Ir", "Ir", "Ir", "Ir", "Ir", "Ir", "Ir", "Ir", "Ir", "Ir", "Ir", "Ir", "Ir", "Ir", "Ir", "Ir", "Ir", "Ir", "Ir", "Ir", "Ir", "Ir", "Ir", "Ir", "Ir", "Ir", "Ir", "Ir", "Ir", "Ir", "Ir", "Ir", "Ir"], "cartesian_positions_angstrom": [[-7.315, 0.601, -13.992], [-6.836, -2.15, -13.99], [-3.168, 4.264, -13.991], [-2.683, 1.5, -13.971], [-2.085, -1.157, -13.973], [-4.684, -0.347, -13.971], [-4.178, -3.034, -13.953], [-6.298, -4.826, -13.953], [-5.265, 2.405, -13.953], [-1.578, 4.54, -11.861], [-4.13, 5.505, -11.784], [-5.757, 0.818, -11.786], [-1.138, 1.844, -11.785], [-2.009, 7.252, -11.779], [-3.713, 2.81, -11.779], [-5.305, -1.894, -11.777], [-3.151, -0.0, -11.597], [-6.294, 3.631, -11.575], [-1.809, -1.191, -9.821], [-4.848, -0.569, -9.821], [-2.79, 1.754, -9.822], [-4.58, 4.217, -9.81], [-6.09, -3.353, -9.811], [-6.642, 1.852, -9.811], [-1.606, -0.939, -7.917], [-4.727, -0.866, -7.917], [-3.102, 1.801, -7.917], [-4.704, 4.498, -7.914], [-6.332, 1.824, -7.915], [-6.261, -3.601, -7.914], [-1.573, 4.539, -7.842], [-6.362, -0.02, -7.306], [-1.553, 2.795, -7.306], [-3.093, 5.395, -7.307], [-4.687, -2.706, -7.316], [-4.716, 2.687, -7.316], [-0.032, 0.015, -7.316], [-3.145, -0.001, -7.294], [-4.711, -2.717, -5.446], [-6.283, 0.011, -5.421], [-3.147, 0.001, -5.431], [-4.718, 2.714, -5.446], [-0.011, 0.005, -5.446], [-1.57, 2.712, -5.421], [-3.16, 5.452, -5.421], [-6.29, -3.628, -4.752], [-1.574, 4.541, -4.767], [-4.722, -0.901, -4.748], [-6.296, 1.817, -4.752], [-1.578, -0.913, -4.748], [-3.14, 1.817, -4.748], [-4.717, 4.537, -4.752], [-6.291, -3.632, -2.798], [-1.573, 4.54, -2.798], [-4.718, -0.908, -2.798], [-6.291, 1.816, -2.798], [-1.573, -0.908, -2.798], [-3.145, 1.816, -2.798], [-4.718, 4.54, -2.798], [-4.718, -2.724, -2.226], [-6.291, 0.0, -2.226], [-3.145, 0.0, -2.226], [-4.718, 2.724, -2.226], [0.0, 0.0, -2.226], [-1.573, 2.724, -2.226], [-3.145, 5.448, -2.226], [-4.718, -2.724, -0.334], [-6.291, 0.0, -0.334], [-3.145, 0.0, -0.334], [-4.718, 2.724, -0.334], [0.0, 0.0, -0.334], [-1.573, 2.724, -0.334], [-3.145, 5.448, -0.334], [-6.291, -3.632, 0.334], [-1.573, 4.54, 0.334], [-4.718, -0.908, 0.334], [-6.291, 1.816, 0.334], [-1.573, -0.908, 0.334], [-3.145, 1.816, 0.334], [-4.718, 4.54, 0.334], [-6.291, -3.632, 2.3], [-1.573, 4.54, 2.3], [-4.718, -0.908, 2.3], [-6.291, 1.816, 2.3], [-1.573, -0.908, 2.3], [-3.145, 1.816, 2.3], [-4.718, 4.54, 2.3], [-4.718, -2.724, 2.872], [-6.291, 0.0, 2.872], [-3.145, 0.0, 2.872], [-4.718, 2.724, 2.872], [0.0, 0.0, 2.872], [-1.573, 2.724, 2.872], [-3.145, 5.448, 2.872], [-4.72, -2.722, 4.765], [-6.291, 0.001, 4.766], [-3.147, 0.002, 4.766], [-4.72, 2.724, 4.766], [0.0, 0.0, 4.765], [-1.575, 2.724, 4.765], [-3.147, 5.449, 4.768], [-6.292, -3.631, 5.429], [-1.571, 4.54, 5.429], [-4.719, -0.906, 5.432], [-6.291, 1.817, 5.433], [-1.573, -0.904, 5.429], [-3.147, 1.817, 5.432], [-4.721, 4.54, 5.429], [-6.291, -3.631, 7.389], [-1.568, 4.538, 7.392], [-1.573, -0.902, 7.392], [-4.722, 4.537, 7.393], [-3.146, 1.816, 7.397], [-4.719, -0.907, 7.397], [-6.29, 1.817, 7.398], [-3.145, 5.449, 7.944], [-6.289, -5.442, 7.967], [-4.723, -2.724, 7.966], [-3.148, 0.001, 7.968], [-1.57, 2.721, 7.967], [-6.29, 0.004, 7.969], [-4.716, 2.722, 7.97], [-3.145, 5.45, 9.824], [-6.286, -5.437, 9.864], [-4.73, -2.723, 9.862], [-1.569, 2.717, 9.863], [-3.149, 0.001, 9.87], [-6.292, 0.003, 9.874], [-4.717, 2.722, 9.875], [-4.711, 4.547, 10.54], [-1.574, -0.914, 10.542], [-1.581, 4.545, 10.548], [-4.729, -0.919, 10.579], [-6.297, 1.831, 10.584], [-3.13, 1.814, 10.583], [-6.293, -3.63, 10.601], [-6.844, 3.307, 12.978], [-1.615, 1.481, 12.98], [-6.35, 0.618, 12.988], [-4.19, 2.391, 12.991], [-5.808, -2.137, 12.981], [-3.731, -0.367, 12.994], [-2.12, 4.247, 13.022], [-2.699, 6.935, 13.024], [-4.733, 5.094, 13.023], [-4.757, 0.877, 15.144], [-7.368, 1.788, 15.16], [-2.667, 2.684, 15.168], [-4.235, -1.828, 15.172], [-5.292, 3.623, 15.163], [-6.866, -0.955, 15.172], [-2.115, -0.024, 15.175], [-6.329, -3.654, 15.174], [-3.186, 5.421, 15.197], [-5.299, -0.614, 17.345], [-1.102, 2.99, 17.358], [-4.756, -3.34, 17.343], [-3.198, 1.17, 17.346], [-0.539, 0.277, 17.342], [-5.792, 2.099, 17.331], [-2.664, -1.529, 17.361], [-1.602, 5.734, 17.34], [-3.717, 3.896, 17.34], [-5.793, -2.156, 19.567], [-1.629, 1.491, 19.567], [-6.854, 3.307, 19.579], [-3.727, -0.328, 19.569], [-2.655, 6.96, 19.565], [-6.337, 0.579, 19.578], [-4.744, 5.109, 19.565], [-2.135, 4.228, 19.563], [-4.239, 2.394, 19.579]]}, "structure_relaxed_in_r2scan": {"lattice_angstrom": [[-1.573, 8.172, 0.0], [-6.291, -5.448, 0.0], [0.474, -1.584, 35.716]], "species": ["Ir", "Ir", "Ir", "Ir", "Ir", "Ir", "Ir", "Ir", "Ir", "Ir", "Ir", "Ir", "Ir", "Ir", "Ir", "Ir", "Ir", "Ir", "Ga", "Ga", "Ga", "Ga", "Ga", "Ga", "N", "N", "N", "N", "N", "N", "N", "Al", "Al", "Al", "Al", "Al", "Al", "Al", "N", "N", "N", "N", "N", "N", "N", "Ga", "Ga", "Ga", "Ga", "Ga", "Ga", "Ga", "N", "N", "N", "N", "N", "N", "N", "Al", "Al", "Al", "Al", "Al", "Al", "Al", "N", "N", "N", "N", "N", "N", "N", "Ga", "Ga", "Ga", "Ga", "Ga", "Ga", "Ga", "N", "N", "N", "N", "N", "N", "N", "Al", "Al", "Al", "Al", "Al", "Al", "Al", "N", "N", "N", "N", "N", "N", "N", "Ga", "Ga", "Ga", "Ga", "Ga", "Ga", "Ga", "N", "N", "N", "N", "N", "N", "N", "Al", "Al", "Al", "Al", "Al", "Al", "Al", "N", "N", "N", "N", "N", "N", "N", "Ga", "Ga", "Ga", "Ga", "Ga", "Ga", "Ga", "Ir", "Ir", "Ir", "Ir", "Ir", "Ir", "Ir", "Ir", "Ir", "Ir", "Ir", "Ir", "Ir", "Ir", "Ir", "Ir", "Ir", "Ir", "Ir", "Ir", "Ir", "Ir", "Ir", "Ir", "Ir", "Ir", "Ir", "Ir", "Ir", "Ir", "Ir", "Ir", "Ir", "Ir", "Ir", "Ir"], "cartesian_positions_angstrom": [[-7.313, 0.628, -13.982], [-6.834, -2.108, -13.983], [-3.145, 4.276, -13.989], [-2.664, 1.533, -13.963], [-2.086, -1.14, -13.961], [-4.67, -0.311, -13.963], [-4.163, -2.999, -13.955], [-6.284, -4.803, -13.948], [-5.243, 2.445, -13.955], [-1.574, 4.539, -11.846], [-4.14, 5.492, -11.775], [-5.763, 0.818, -11.779], [-1.134, 1.847, -11.769], [-2.016, 7.234, -11.771], [-3.701, 2.797, -11.769], [-5.303, -1.898, -11.772], [-3.149, -0.003, -11.598], [-6.295, 3.621, -11.6], [-1.814, -1.19, -9.813], [-4.843, -0.578, -9.815], [-2.799, 1.742, -9.808], [-4.584, 4.21, -9.807], [-6.076, -3.359, -9.808], [-6.635, 1.861, -9.808], [-1.611, -0.943, -7.902], [-4.729, -0.865, -7.902], [-3.102, 1.797, -7.898], [-4.709, 4.494, -7.904], [-6.334, 1.825, -7.905], [-6.261, -3.605, -7.905], [-1.574, 4.537, -7.826], [-6.36, -0.019, -7.312], [-1.553, 2.788, -7.311], [-3.099, 5.394, -7.311], [-4.69, -2.707, -7.318], [-4.717, 2.686, -7.317], [-0.034, 0.012, -7.319], [-3.147, -0.004, -7.293], [-4.71, -2.719, -5.439], [-6.284, 0.009, -5.416], [-3.146, -0.002, -5.421], [-4.718, 2.711, -5.438], [-0.011, 0.003, -5.439], [-1.568, 2.71, -5.415], [-3.159, 5.448, -5.415], [-6.288, -3.63, -4.755], [-1.573, 4.539, -4.767], [-4.722, -0.903, -4.75], [-6.296, 1.816, -4.754], [-1.577, -0.915, -4.75], [-3.139, 1.814, -4.75], [-4.718, 4.534, -4.754], [-6.291, -3.632, -2.798], [-1.573, 4.54, -2.798], [-4.718, -0.908, -2.798], [-6.291, 1.816, -2.798], [-1.573, -0.908, -2.798], [-3.145, 1.816, -2.798], [-4.718, 4.54, -2.798], [-4.718, -2.724, -2.226], [-6.291, 0.0, -2.226], [-3.145, 0.0, -2.226], [-4.718, 2.724, -2.226], [0.0, 0.0, -2.226], [-1.573, 2.724, -2.226], [-3.145, 5.448, -2.226], [-4.718, -2.724, -0.334], [-6.291, 0.0, -0.334], [-3.145, 0.0, -0.334], [-4.718, 2.724, -0.334], [0.0, 0.0, -0.334], [-1.573, 2.724, -0.334], [-3.145, 5.448, -0.334], [-6.291, -3.632, 0.334], [-1.573, 4.54, 0.334], [-4.718, -0.908, 0.334], [-6.291, 1.816, 0.334], [-1.573, -0.908, 0.334], [-3.145, 1.816, 0.334], [-4.718, 4.54, 0.334], [-6.291, -3.632, 2.3], [-1.573, 4.54, 2.3], [-4.718, -0.908, 2.3], [-6.291, 1.816, 2.3], [-1.573, -0.908, 2.3], [-3.145, 1.816, 2.3], [-4.718, 4.54, 2.3], [-4.718, -2.724, 2.872], [-6.291, 0.0, 2.872], [-3.145, 0.0, 2.872], [-4.718, 2.724, 2.872], [0.0, 0.0, 2.872], [-1.573, 2.724, 2.872], [-3.145, 5.448, 2.872], [-4.72, -2.721, 4.76], [-6.291, 0.002, 4.761], [-3.148, 0.001, 4.761], [-4.72, 2.723, 4.761], [0.0, -0.001, 4.76], [-1.576, 2.724, 4.76], [-3.147, 5.449, 4.763], [-6.293, -3.632, 5.424], [-1.571, 4.54, 5.428], [-4.72, -0.906, 5.433], [-6.292, 1.816, 5.433], [-1.576, -0.904, 5.429], [-3.148, 1.816, 5.433], [-4.722, 4.538, 5.428], [-6.294, -3.631, 7.375], [-1.57, 4.539, 7.384], [-1.578, -0.899, 7.387], [-4.726, 4.537, 7.385], [-3.15, 1.814, 7.394], [-4.724, -0.904, 7.393], [-6.292, 1.818, 7.394], [-3.149, 5.45, 7.943], [-6.291, -5.439, 7.966], [-4.73, -2.724, 7.963], [-3.154, -0.001, 7.98], [-1.571, 2.719, 7.964], [-6.295, 0.005, 7.978], [-4.718, 2.723, 7.978], [-3.151, 5.451, 9.813], [-6.292, -5.432, 9.855], [-4.737, -2.726, 9.85], [-1.567, 2.715, 9.852], [-3.158, -0.004, 9.887], [-6.301, 0.007, 9.881], [-4.715, 2.726, 9.884], [-4.717, 4.562, 10.542], [-1.566, -0.921, 10.543], [-1.6, 4.539, 10.544], [-4.746, -0.928, 10.593], [-6.303, 1.841, 10.595], [-3.124, 1.815, 10.592], [-6.294, -3.629, 10.617], [-6.844, 3.323, 12.98], [-1.6, 1.514, 12.979], [-6.342, 0.632, 12.975], [-4.196, 2.424, 12.98], [-5.79, -2.133, 12.98], [-3.72, -0.334, 12.992], [-2.111, 4.26, 13.008], [-2.683, 6.96, 13.016], [-4.73, 5.123, 13.012], [-4.757, 0.893, 15.139], [-7.362, 1.783, 15.155], [-2.66, 2.702, 15.154], [-4.23, -1.824, 15.159], [-5.277, 3.626, 15.165], [-6.855, -0.932, 15.16], [-2.125, -0.018, 15.163], [-6.335, -3.649, 15.158], [-3.175, 5.422, 15.185], [-5.291, -0.619, 17.358], [-1.099, 2.988, 17.36], [-4.751, -3.35, 17.346], [-3.2, 1.165, 17.358], [-0.543, 0.268, 17.348], [-5.79, 2.094, 17.348], [-2.664, -1.532, 17.365], [-1.601, 5.73, 17.357], [-3.715, 3.89, 17.352], [-5.8, -2.172, 19.555], [-1.624, 1.473, 19.552], [-6.86, 3.296, 19.573], [-3.729, -0.348, 19.561], [-2.656, 6.936, 19.56], [-6.344, 0.557, 19.57], [-4.747, 5.098, 19.559], [-2.136, 4.208, 19.553], [-4.231, 2.383, 19.568]]}}], "notes_on_the_results": {"notes": ["the search could add or remove atoms at the chemical potentials given, as if from a reservoir, and the interface energy includes what that gained; had the two crystals been their only source, with pure elements left over or the alloy's proportions shifted, the same cells would give 1.97 J/m², or less if those elements reacted in turn"]}, "run_times": ["structure search with the learned potential PET-MAD, 6 runs (74 to 175 atoms): 513 to 981 s each on 16 vCPUs (AMD EPYC).", "r²SCAN relaxation in our DFT code, 4 runs (74 to 175 atoms): 219 to 421 s each on 16 vCPUs (AMD EPYC).", "r²SCAN single point in our DFT code (74 atoms): 252 s on 16 vCPUs (AMD EPYC).", "r²SCAN single point in our DFT code, 3 runs (172 to 175 atoms): 204 to 285 s each on 16 vCPUs (AMD EPYC, Intel Xeon)."]}